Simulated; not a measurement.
{"formula": "Ge5As2Te8", "space_group": "P-3m1", "property": "one free layer's structure and bands, and the energy to peel it off the crystal", "method": {"name": "r²SCAN+rVV10, with HSE06 for the gap that is marked so", "program": "dft", "known_error": "In our tests its exfoliation energies lay within the wide scatter of measurements for three crystals and 35% under the one measurement for a fourth, the gaps of 11 monolayers were on average a fifth narrower than tunnelling spectra give on a substrate (which itself narrows them), and the ionisation energies of three dichalcogenides were within 0.15 eV of the usual values on a substrate, so that with the narrow gaps their affinities came out 0.4 to 0.6 eV too large, while wide-gap BN's ionisation energy was 1.5 eV too small. Those tests were all without HSE06."}, "notes": ["The layer's other figures leave out spin–orbit coupling.", "The shortest contact between the crystal's layers is Te–Te.", "The layer was relaxed with about 14 Å of vacuum between its images, keeping its symmetry, and wasn't tested for distortions or unstable vibrations. Its cell is converged to about 0.3% by its stress, with any steps made between relaxations in fixed cells.", "The space group and the ground state are the bulk crystal's, as are the sizes of the errors in the later notes, though their warnings about the method hold for the layer too."], "caution": "Some of these results are doubtful; see the notes after them.", "values": {"exfoliation_energy_meV_per_Å2": 21.7, "exfoliation_energy_meV_per_atom": 22, "layer_band_gap_eV": 0.11, "layer_gap_is_direct": false, "layer_least_direct_gap_eV": 0.25, "layer_valence_top_at": "Γ", "layer_conduction_bottom_at": "a point 0.2 of the way from Γ to K", "layer_band_gap_hse06_eV": 0.3, "layer_band_gap_with_spin_orbit_eV": 0.0, "layer_ionisation_energy_eV": 4.4, "layer_electron_affinity_eV": 4.28, "layer_magnetic_order": "none", "layer_thickness_between_outermost_nuclei_Å": 24.07, "layer_strain_when_freed_percent": -0.2, "layer_spacing_in_the_crystal_Å": 27.02, "shortest_contact_between_layers_Å": 3.83}, "structure": {"free_layer": {"layer_group_in_its_standard_setting": "p-3m1", "cell": {"a": 4.139, "b": 4.139, "gamma": 120.0}, "columns": ["element", "x", "y", "height_Å"], "atoms": [["Ge", 0.6667, 0.3333, -6.973], ["Ge", 0.3333, 0.6667, -3.479], ["Ge", 0.0, 0.0, 0.0], ["Ge", 0.6667, 0.3333, 3.479], ["Ge", 0.3333, 0.6667, 6.973], ["As", 0.0, 0.0, -10.52], ["As", 0.0, 0.0, 10.52], ["Te", 0.6667, 0.3333, -12.033], ["Te", 0.3333, 0.6667, -8.666], ["Te", 0.0, 0.0, -5.201], ["Te", 0.6667, 0.3333, -1.733], ["Te", 0.3333, 0.6667, 1.733], ["Te", 0.0, 0.0, 5.201], ["Te", 0.6667, 0.3333, 8.666], ["Te", 0.3333, 0.6667, 12.033]], "relaxed_in": "r²SCAN+rVV10"}, "bulk_crystal": {"cell": {"a": 4.148, "c": 27.017}, "sites": [["Ge", "1a", 0, 0, 0], ["Ge", "2d", "1/3", "2/3", 0.1285], ["Ge", "2d", "1/3", "2/3", 0.7425], ["As", "2c", 0, 0, 0.3883], ["Te", "2c", 0, 0, 0.1921], ["Te", "2d", "1/3", "2/3", 0.32], ["Te", "2d", "1/3", "2/3", 0.5553], ["Te", "2d", "1/3", "2/3", 0.936]], "relaxed_in": "r²SCAN+rVV10", "starting_structure": "a calculated one from the Materials Project"}}, "ground_state": {"method": "r²SCAN+rVV10", "program": "dft", "energy_above_hull_meV_per_atom": 37, "magnetic_order": "none"}, "notes_on_the_results": {"notes": ["Where the edges lie is less sure than the gap, since other valleys may come close.", "In HSE06, by the DFT code, at the same positions and without spin–orbit coupling, the layer's gap is 0.30 eV, indirect by 0.18 eV. The crystal's gap in HSE06 is 0.24 eV.", "In the DFT code's r²SCAN+rVV10, the layer's gap is none, or under 0.05 eV, with spin–orbit coupling and 0.11 eV without. The coupling may have inverted the bands, which wasn't tested.", "The remaining notes are on the crystal's structure and ground state.", "Learned potentials relaxed some other structures of this formula and put them higher, and DFT didn't calculate them, so one may still be lower.", "The ground state's bands, in r²SCAN+rVV10, touch or overlap only slightly, and that functional can close a real gap."]}, "run_times": {"this_property": ["r²SCAN+rVV10 single point, 6 runs (15 atoms): from 12 s (196 k-points, cell with vacuum) to 2.4 min (588 k-points) on 16 vCPUs, summing to 5.2 min.", "r²SCAN+rVV10 single point, 2 runs (15 atoms, cell with vacuum): 18 s (64 k-points) and 35 s (36 k-points) on 4 vCPUs.", "r²SCAN+rVV10 relaxation in a fixed cell, 3 runs (15 atoms, 196 k-points, cell with vacuum): from 47 s to 1.8 min (both of those: 4 steps) on 16 vCPUs, summing to 4.2 min.", "r²SCAN+rVV10 single point with band energies, 4 runs (15 atoms, 64 k-points, cell with vacuum): from 26 s (bands at 25 k-points) to 34 s (bands at 37 k-points) on 16 vCPUs (AMD EPYC), summing to 2.0 min.", "HSE06 single point with band energies, 2 runs (15 atoms, 49 k-points, cell with vacuum): 87 s (bands at 4 k-points) and 99 s (bands at 5 k-points) on 32 vCPUs (AMD EPYC).", "HSE06 single point with band energies, 4 runs (15 atoms, 49 k-points): from 97 s (bands at 4 k-points) to 5.2 min (bands at 7 k-points) on 16 vCPUs, summing to 14 min.", "r²SCAN+rVV10+SOC single point with band energies (15 atoms, 36 k-points, bands at 9 k-points, cell with vacuum): 3.0 min on 16 vCPUs (AMD EPYC).", "Together these used 9.1 vCPU-hours."]}}